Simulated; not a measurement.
{"series": "Reduction of Mo(V) with 5 × fluoride, at a net charge of q, to Mo(IV), with a proton for each electron", "what_changes": "the net charge q, by protons", "about": "These values are gathered from the members' own records, and the series may have further members that aren't given here. A pair of members is compared in the methods that have both. The methods disagree on it if two put it in opposite orders, each by more than any stated margin, and it's otherwise too close to tell if one is within that margin. Signs are counted likewise. A percentage is null where the mean size is within the margin. Agreement between methods doesn't show that they're right.", "quantities": [{"quantity": "standard potential against the hydrogen electrode, in V, with no outer waters", "methods_and_checks": ["Single points in def2-TZVPD and SMD water, with any CCSD(T) in a local approximation (DLPNO) and near its basis limit, on B3LYP-D4's structures and vibrations of the lowest forms that a learned potential proposed, at 25 °C. Each species' form was chosen by ωB97M-V, allowing for outer waters, and so needn't be its lowest without them, or in another method. Against 76 potentials that were measured, or follow from measured constants, ωB97M-V's values with no outer waters were 0.47 V off on average (83% of their mean size), with a mean error of +0.43. The other methods' average misses were: PBE0-D3(BJ) 0.36, r²SCAN-D4 0.27, LC-ωPBE-D3(BJ) 0.44, CCSD(T) 0.29 (on 12). Between like-charged cases that differ only in the ion or the ligand, the 104 changes were off by 29% of their measured mean size, and 99% of the 83 of 0.2 V or more had the right sign. Within one oxidation state, the 46 changes were off by 18% of their measured mean size, and 100% of the 35 of 0.2 V or more had the right sign. The check of ωB97M-V, whose marks were 0.3 V, 50% and 85%, was missed."], "members": [{"member": "q = −1", "note": "[MoF₅(OH)]⁻ + H⁺ + e⁻ ⇌ [MoF₅(H₂O)]⁻.", "ωB97M-V": 0.62, "PBE0-D3(BJ)": 0.46, "r²SCAN-D4": 0.09, "LC-ωPBE-D3(BJ)": 0.68}, {"member": "q = −2", "note": "[MoOF₅]²⁻ + H⁺ + e⁻ ⇌ [MoF₅(OH)]²⁻.", "ωB97M-V": -0.22, "PBE0-D3(BJ)": -0.32, "r²SCAN-D4": -0.61, "LC-ωPBE-D3(BJ)": -0.15}], "agreement": {"margin": 0.05, "all methods": {"on_each_member's_sign": {"agree": 2, "disagree": 0}, "on_each_pair's_order": {"agree": 1, "disagree": 0}}, "PBE0-D3(BJ) against ωB97M-V": {"on_each_member's_sign": {"agree": 2, "disagree": 0}, "on_each_pair's_order": {"agree": 1, "disagree": 0}, "mean_difference": -0.13, "mean_absolute_difference_as_percent_of_the_mean_size": 31.0, "mean_absolute_difference_in_changes_between_members_as_percent_of_their_mean_size": 7.1}, "r²SCAN-D4 against ωB97M-V": {"on_each_member's_sign": {"agree": 2, "disagree": 0}, "on_each_pair's_order": {"agree": 1, "disagree": 0}, "mean_difference": -0.46, "mean_absolute_difference_as_percent_of_the_mean_size": 109.5, "mean_absolute_difference_in_changes_between_members_as_percent_of_their_mean_size": 16.7}, "LC-ωPBE-D3(BJ) against ωB97M-V": {"on_each_member's_sign": {"agree": 2, "disagree": 0}, "on_each_pair's_order": {"agree": 1, "disagree": 0}, "mean_difference": 0.065, "mean_absolute_difference_as_percent_of_the_mean_size": 15.5, "mean_absolute_difference_in_changes_between_members_as_percent_of_their_mean_size": 1.2}}}]}